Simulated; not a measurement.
{"formula": "AcRh2Al5", "space_group": "Immm", "property": "optical response and colour of a metal", "method": {"name": "r²SCAN", "program": "dft", "known_error": "In our tests on 21 metals, its reflectance near 633 nm missed the measured one by 4 percentage points in the median, but by 19 to 28 in copper, TiN and AuAl₂, and in an earlier test by 38 in VN."}, "notes": ["The spectrum is that of independent particles, without local fields or spin–orbit coupling. The free electrons' damping isn't calculated, but taken as 0.1 eV. The transitions between bands are smeared by 0.1 eV, and their lifetimes, which would smooth peaks and dips, are left out.", "A reflectance is a flat surface's at normal incidence, and the colour is that of its mirror reflection in daylight. They and ε are means over polarisations. The film is free-standing and has that mean ε, and the sunlight is AM1.5G. The sphere is far smaller than the wavelength, and a value for a range is a mean over photon energy.", "The lowest plasmon is taken as the first energy at which ε₁ rises through zero with an ε₂ under 2, or under 5 if that zero is sharp. The strongest peak of energy loss can lie far higher. Over 8 eV ε₁ often grazes zero, so the plasmon can be many eV wide, and another zero could have counted. Its energy hasn't been tested against measurement."], "structure": {"cell": {"a": 4.144, "b": 7.279, "c": 10.014}, "sites": [["Ac", "2a", 0, 0, 0], ["Rh", "4j", 0.5, 0, 0.2647], ["Al", "2d", 0.5, 0, 0.5], ["Al", "8l", 0, 0.1866, 0.3383]], "relaxed_in": "r²SCAN", "starting_structure": "a calculated one from the Open Quantum Materials Database"}, "values": {"unscreened_plasma_energy_of_free_electrons_eV": 4.81, "least_unscreened_plasma_energy_over_polarisations_eV": 3.58, "polarisation_of_plasmon_and_onset": "along a", "lowest_plasmon_eV": 14.52, "interband_onset_eV": null, "reflectance_percent": {"450 nm": 48, "550 nm": 50, "633 nm": 54, "650 nm": 57}, "permittivity_at_633_nm": {"ε1": -4.1, "ε2": 13}, "interband_ε2": {"0.5 eV": 55, "0.75 eV": 41, "1 eV": 36, "1.25 eV": 28, "1.5 eV": 21, "2 eV": 13, "3 eV": 11, "5 eV": 8.1}, "plasmonic_quality_−ε1/ε2_at_633_nm": 0.31, "colour_CIELAB": {"L*": 76, "a*": 2, "b*": 3, "C*": 4}, "sunlight_absorbed_by_an_opaque_piece_percent": 39, "daylight_through_a_10_nm_film_percent": 32, "width_of_hyperbolic_range_eV": 0.0, "absorption_of_a_small_sphere_in_water_um2_per_um3": {"400 to 700 nm": 20, "700 to 1350 nm": 5.5}, "mean_interband_ε2_from_800_to_2500_nm": 35}, "ground_state": {"method": "r²SCAN", "program": "dft", "energy_above_hull_meV_per_atom": 0, "magnetic_order": "none"}, "notes_on_the_results": {"notes": ["The free electrons' plasma energy is 4.81 eV (5.6 along a, 3.6 along b and 5.1 along c). The plasmon is given for light polarised along a, where the crystal conducts best. That polarisation's ε₁ first rises through zero at 4.56 eV, but with an ε₂ of 7.4 that is too damped to count as a plasmon. The lowest zero that is sharp, or has little loss, is the plasmon at 14.52 eV.", "For light polarised along a, the ε₂ of the transitions between bands is already over 1 at 0.3 eV, the lowest energy that is looked at, so no onset is given. A clear window, in which it stays under 1 just above the plasmon, is looked for only where the plasmon lies under 5 eV.", "At 633 nm, depending on the polarisation, it reflects 55% along a, 56% along b and 53% along c, a contrast of 3 points.", "The absorption of a small sphere of it in water has no strong, clear peak between 0.5 and 5 eV, but rises to 64 μm² per μm³ by 5 eV. The sphere's plasmon needs ε₁ near −3.5 and a small ε₂.", "From 3.34 eV to 4.20 eV, ε₁ is negative for one polarisation and positive for another, and that is the widest of several such stretches. But to count as hyperbolic it has to be larger in size than ε₂ in both, and no such range is 0.05 eV wide. Within that stretch it comes nearest at 3.60 eV, where ε is −1.3 + 9.3i along a, −0.41 + 10i along b and 1.0 + 9.7i along c."]}, "run_times": {"this_property": ["r²SCAN single point with independent-particle optics (8 atoms, 432 k-points, 67 empty bands, k·p interpolation between the k-points): 21 min on 4 vCPUs (Intel Xeon)."]}}